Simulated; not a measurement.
{"formula": "Sr3P4", "space_group": "Fdd2", "property": "orbital make-up of the electronic states", "method": {"name": "r²SCAN+rVV10, with Löwdin's projections of the states", "program": "our DFT code", "known_error": "In our tests on 61 crystals, our DFT code and VASP agreed within 0.05 eV on a centre and 1 point on a share nine times in ten, but another choice of orbitals often changes a share by 10 to 60% of itself, and typically moves a centre by 0.1 eV, or by 0.3 for an early metal's d and 0.7 for a metal's p."}, "notes": ["Our DFT code projects the states on free atoms' orbitals, made orthogonal by Löwdin's method, and our own script averages over energy, so counts and shares are approximate.", "A shell's centre is the mean energy of the middle 80% of its filled states, over all its element's atoms, and its marks are the means around their 10% and 90% points. Its count includes its share of the bonds, so a formally empty shell has one too.", "Energies are from the valence-band top, and states are counted down to −17 eV. A shell may have gaps between its marks, so its centre is a mean and needn't be a level. Weight in a distant band can pull a mark far out, and the centre too.", "The shares of the highest filled and the lowest empty state are means over any states that are degenerate with them. Those within 0.3 eV can differ, since a flatter band nearby can outweigh that state.", "The rest of the states lies in shells that aren't named, such as most elements' outer s, or in no orbital, as between the atoms. Most metals' empty p shells aren't projected on, so their neighbours' counts and shares take in part of that weight.", "The empty d shell of Sr is projected on for the shares, and not for the counts.", "The d shell of Sr is wide enough to take in part of the neighbours' states, so its weight in the filled states can be too high."], "caution": "The crystal's structure or ground state is in some doubt; see the notes after the results.", "structure": {"cell": {"a": 14.26, "b": 17.33, "c": 5.832}, "sites": [["Sr", "8a", 0, 0, 0], ["Sr", "16b", 0.0021, 0.1684, 0.5048], ["P", "16b", 0.0808, 0.4988, 1.0019], ["P", "16b", 0.0915, 0.1726, 0.9947]], "relaxed_in": "r²SCAN+rVV10", "starting_structure": "a measured one from the Crystallography Open Database"}, "values": {"filled_shells": {"P 3p": {"electrons_per_atom": 4.2, "centre_eV": -2.36, "lower_mark_eV": -5.9, "upper_mark_eV": -0.4}}, "shares_within_0.3_eV_of_the_valence_band_top_percent": {"P 3p": 74, "Sr 4d": 20, "the rest": 7}, "shares_within_0.3_eV_of_the_conduction_band_bottom_percent": {"Sr 4d": 54, "P 3p": 31, "the rest": 15}, "shares_of_the_highest_filled_state_percent": {"P 3p": 80, "Sr 4d": 15, "the rest": 6}, "shares_of_the_lowest_empty_state_percent": {"Sr 4d": 51, "P 3p": 31, "the rest": 18}}, "ground_state": {"method": "r²SCAN+rVV10", "program": "our DFT code", "energy_above_hull_meV_per_atom": 0, "magnetic_order": "none"}, "notes_on_the_results": {"notes": ["The remaining notes are on the crystal's structure and ground state.", "At its size, the gap in r²SCAN+rVV10 is typically 20 to 40% too narrow, by our tests, and can be under half the real one."]}, "run_times": {"this_property": ["Our DFT code, r²SCAN+rVV10 single point with density of states, 2 runs (14 atoms, 5×5×5 k-mesh, 11×11×11 k-mesh for the density of states): 46 to 69 s each on 16 vCPUs (AMD EPYC).", "Of these, the runs added for the analysis of the shells used 18 vCPU-minutes.", "Of these, the runs added for the analysis of the band edges used 12 vCPU-minutes."]}}